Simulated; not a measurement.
{"formula": "Ba2Ga5Ge3", "space_group": "P-4m2", "property": "electric field gradients and quadrupole couplings", "method": {"name": "r²SCAN", "program": "dft", "known_error": "In our tests on 74 crystals, 83 quadrupole couplings of various elements lay typically 10% from the measured ones, and within 25% four times in five, though small ones can be far off."}, "notes": ["The gradients are for atoms at rest. Vzz is the tensor's principal value of largest size. A coupling is the size of eQVzz/h, for the isotope's tabulated quadrupole moment Q (Stone, IAEA, INDC(NDS)-0833, 2021). A site's number counts its element's sites in the structure's order."], "caution": "Some of these results are doubtful; see the notes after them.", "structure": {"cell": {"a": 4.759, "c": 10.125}, "sites": [["Ba", "2g", 0, 0.5, 0.2486], ["Ga", "1a", 0, 0, 0], ["Ga", "1b", 0.5, 0.5, 0], ["Ga", "1c", 0.5, 0.5, 0.5], ["Ga", "2g", 0, 0.5, 0.8757], ["Ge", "1d", 0, 0, 0.5], ["Ge", "2g", 0, 0.5, 0.618]], "relaxed_in": "r²SCAN", "starting_structure": "a calculated one from the Alexandria database"}, "values": {"sites": {"Ba": {"Vzz_1e21_V_per_m2": 1.31, "asymmetry": 0.45, "isotope": "137Ba", "quadrupole_coupling_size_MHz": 7.47, "highest_NQR_line_MHz": 3.86}, "Ga1": {"Vzz_1e21_V_per_m2": -5.75, "asymmetry": 0.0, "Vzz_axis": "along c", "isotope": "69Ga", "quadrupole_coupling_size_MHz": 23.8, "highest_NQR_line_MHz": 11.9}, "Ga2": {"Vzz_1e21_V_per_m2": -5.84, "asymmetry": 0.0, "Vzz_axis": "along c", "isotope": "69Ga", "quadrupole_coupling_size_MHz": 24.1, "highest_NQR_line_MHz": 12.1}, "Ga3": {"Vzz_1e21_V_per_m2": -3.17, "asymmetry": 0.0, "Vzz_axis": "along c", "isotope": "69Ga", "quadrupole_coupling_size_MHz": 13.1, "highest_NQR_line_MHz": 6.55}, "Ga4": {"Vzz_1e21_V_per_m2": 2.36, "asymmetry": 0.08, "Vzz_axis": "along c (towards a neighbouring Ge)", "isotope": "69Ga", "quadrupole_coupling_size_MHz": 9.77, "highest_NQR_line_MHz": 4.89}, "Ge1": {"Vzz_1e21_V_per_m2": -10.5, "asymmetry": 0.0, "isotope": "73Ge", "quadrupole_coupling_size_MHz": 49.6, "highest_NQR_line_MHz": 8.27}, "Ge2": {"Vzz_1e21_V_per_m2": 5.2, "asymmetry": 0.26, "isotope": "73Ge", "quadrupole_coupling_size_MHz": 24.6, "highest_NQR_line_MHz": 4.08}}}, "ground_state": {"method": "r²SCAN", "program": "dft", "energy_above_hull_meV_per_atom": 82, "magnetic_order": "none"}, "notes_on_the_results": {"notes": ["By Löwdin's projections, Ga1's p orbital along the axis of Vzz holds 0.75 electrons, and the two across it 0.60 each on average; Ga2's p orbital along the axis of Vzz holds 0.75 electrons, and the two across it 0.61 each on average; Ga3's p orbital along the axis of Vzz holds 0.70 electrons, and the two across it 0.60 each on average. These counts move charge from anions to cations, so they compare only between sites with like neighbours, and to about 0.03 electron. In our tests an imbalance of under 0.2 electron followed the gradient poorly.", "At Ba, Ge1 and Ge2, a coarser mesh of k-points may change the gradient by up to a quarter, or by 0.04 × 10²¹ V/m² where it is small.", "The remaining notes are on the crystal's structure and ground state.", "Another structure of this formula, one from Alexandria in space group Ibam, lies 16 meV per atom below the crystal."]}, "run_times": {"this_property": ["r²SCAN single point with electric field gradients (10 atoms, 1,728 k-points): 45 s on 16 vCPUs (Intel Xeon).", "r²SCAN single point with electric field gradients (10 atoms, 784 k-points): 73 s on 4 vCPUs (Intel Xeon).", "r²SCAN single point (10 atoms, 384 k-points): 63 s on 4 vCPUs (Intel Xeon).", "Together these used 21 vCPU-minutes."]}}